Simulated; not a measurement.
{"series": "A free film of a compound in the phase tetragonal (P4₂/nmc) with (001) faces, 2 layers of cations thick, at its crystal's own lattice, with 2 × (H2O taken up) on each face of the cell", "what_changes": "the compound", "about": "These values are gathered from the members' own records, and the series may have further members that aren't given here. A pair of members is compared in the methods that have both. The methods disagree on it if two put it in opposite orders, each by more than any stated margin, and it's otherwise too close to tell if one is within that margin. Signs are counted likewise. A percentage is null where the mean size is within the margin. Agreement between methods doesn't show that they're right.", "quantities": [{"quantity": "the mean surface energy of its two faces, against free H2O at 0 K, in J/m²", "methods_and_checks": ["Single points, in VASP unless another code is named, on r²SCAN+rVV10 structures that the learned potential PET-MAD searched, at 0 K with static nuclei. One-shot HSE06 is HSE06's energy and levels on r²SCAN+rVV10's orbitals, without self-consistency. r²SCAN+rVV10's adsorption energies of water, with no vibrations, against 10 heats measured on oxides' powders: 39% off on average (our mark is 25%), and 10 are too large in size; the changes between them are 59% off (mark 50%), and 26 of 33 go the right way. This missed our marks. r²SCAN+rVV10's adsorption energies of water and ammonia, with no vibrations, against 6 from thermal desorption off single faces of TiO2 and MgO: 24% off on average (our mark is 25%), and 5 are too large in size; the changes between them are 40% off (mark 50%), and 6 of 6 go the right way. This met our marks. r²SCAN+rVV10's surface energies with water, against 7 measured on powders: 62% off on average (our mark is 25%), and 0 are too large in size; the changes between them are 92% off (mark 50%), and 13 of 17 go the right way. This missed our marks. A search with twice the effort, from another seed, found a lower form, by over 0.02 J/m², in 3 of 34 films with an ending or moved ions that keep their phase. The largest gain was 0.09 J/m², or 8% of their mean surface energy. The records give the forms so found, but a film with no such start may have missed as much."], "members": [{"member": "HfO2", "note": "A film that we count as having left this phase is 0.20 J/m² lower in r²SCAN+rVV10. Any faces with which it leaves its phase are passed over, so its faces needn't be those that it has at other thicknesses.", "r²SCAN+rVV10": -0.006, "r²SCAN": -0.024, "PBEsol": -0.123, "LDA": -0.508, "one-shot HSE06": 0.131, "HSE06": 0.126}, {"member": "ZrO2", "note": "A film that we count as having left this phase is 0.18 J/m² lower in r²SCAN+rVV10. Any faces with which it leaves its phase are passed over, so its faces needn't be those that it has at other thicknesses.", "r²SCAN+rVV10": -0.013, "r²SCAN": -0.026, "PBEsol": -0.118, "LDA": -0.491, "one-shot HSE06": 0.122, "HSE06": 0.116}, {"member": "Hf0.5Zr0.5O2", "note": "A film that we count as having left this phase is 0.19 J/m² lower in r²SCAN+rVV10. Any faces with which it leaves its phase are passed over, so its faces needn't be those that it has at other thicknesses.", "r²SCAN+rVV10": -0.008, "r²SCAN": -0.024, "PBEsol": -0.119, "LDA": -0.498, "one-shot HSE06": 0.128, "HSE06": 0.122}], "agreement": {"margin": 0.02, "all methods": {"on_each_member's_sign": {"agree": 0, "disagree": 3}, "on_each_pair's_order": {"agree": 0, "disagree": 0, "too_close_to_tell": 3}}, "r²SCAN against r²SCAN+rVV10": {"on_each_member's_sign": {"agree": 0, "disagree": 0, "too_close_to_tell": 3}, "on_each_pair's_order": {"agree": 0, "disagree": 0, "too_close_to_tell": 3}, "mean_difference": -0.0157, "mean_absolute_difference_as_percent_of_the_mean_size": null, "mean_absolute_difference_in_changes_between_members_as_percent_of_their_mean_size": null}, "PBEsol against r²SCAN+rVV10": {"on_each_member's_sign": {"agree": 0, "disagree": 0, "too_close_to_tell": 3}, "on_each_pair's_order": {"agree": 0, "disagree": 0, "too_close_to_tell": 3}, "mean_difference": -0.111, "mean_absolute_difference_as_percent_of_the_mean_size": null, "mean_absolute_difference_in_changes_between_members_as_percent_of_their_mean_size": null}, "LDA against r²SCAN+rVV10": {"on_each_member's_sign": {"agree": 0, "disagree": 0, "too_close_to_tell": 3}, "on_each_pair's_order": {"agree": 0, "disagree": 0, "too_close_to_tell": 3}, "mean_difference": -0.49, "mean_absolute_difference_as_percent_of_the_mean_size": null, "mean_absolute_difference_in_changes_between_members_as_percent_of_their_mean_size": null}, "one-shot HSE06 against r²SCAN+rVV10": {"on_each_member's_sign": {"agree": 0, "disagree": 0, "too_close_to_tell": 3}, "on_each_pair's_order": {"agree": 0, "disagree": 0, "too_close_to_tell": 3}, "mean_difference": 0.136, "mean_absolute_difference_as_percent_of_the_mean_size": null, "mean_absolute_difference_in_changes_between_members_as_percent_of_their_mean_size": null}, "HSE06 against r²SCAN+rVV10": {"on_each_member's_sign": {"agree": 0, "disagree": 0, "too_close_to_tell": 3}, "on_each_pair's_order": {"agree": 0, "disagree": 0, "too_close_to_tell": 3}, "mean_difference": 0.13, "mean_absolute_difference_as_percent_of_the_mean_size": null, "mean_absolute_difference_in_changes_between_members_as_percent_of_their_mean_size": null}}}, {"quantity": "the film's energy over the compound's usual crystal, against free H2O at 0 K, in meV per cation", "methods_and_checks": ["Single points, in VASP unless another code is named, on r²SCAN+rVV10 structures that the learned potential PET-MAD searched, at 0 K with static nuclei. One-shot HSE06 is HSE06's energy and levels on r²SCAN+rVV10's orbitals, without self-consistency. r²SCAN+rVV10's adsorption energies of water, with no vibrations, against 10 heats measured on oxides' powders: 39% off on average (our mark is 25%), and 10 are too large in size; the changes between them are 59% off (mark 50%), and 26 of 33 go the right way. This missed our marks. r²SCAN+rVV10's adsorption energies of water and ammonia, with no vibrations, against 6 from thermal desorption off single faces of TiO2 and MgO: 24% off on average (our mark is 25%), and 5 are too large in size; the changes between them are 40% off (mark 50%), and 6 of 6 go the right way. This met our marks. r²SCAN+rVV10's surface energies with water, against 7 measured on powders: 62% off on average (our mark is 25%), and 0 are too large in size; the changes between them are 92% off (mark 50%), and 13 of 17 go the right way. This missed our marks. A search with twice the effort, from another seed, found a lower form, by over 0.02 J/m², in 3 of 34 films with an ending or moved ions that keep their phase. The largest gain was 0.09 J/m², or 8% of their mean surface energy. The records give the forms so found, but a film with no such start may have missed as much."], "members": [{"member": "HfO2", "note": "A film that we count as having left this phase is 0.20 J/m² lower in r²SCAN+rVV10. Any faces with which it leaves its phase are passed over, so its faces needn't be those that it has at other thicknesses.", "r²SCAN+rVV10": 123.1, "r²SCAN": 128.5, "PBEsol": 37.4, "LDA": -288.5, "one-shot HSE06": 259.5, "HSE06": 255.1}, {"member": "ZrO2", "note": "A film that we count as having left this phase is 0.18 J/m² lower in r²SCAN+rVV10. Any faces with which it leaves its phase are passed over, so its faces needn't be those that it has at other thicknesses.", "r²SCAN+rVV10": 50.1, "r²SCAN": 59.0, "PBEsol": -16.7, "LDA": -340.9, "one-shot HSE06": 195.1, "HSE06": 188.6}, {"member": "Hf0.5Zr0.5O2", "note": "A film that we count as having left this phase is 0.19 J/m² lower in r²SCAN+rVV10. Any faces with which it leaves its phase are passed over, so its faces needn't be those that it has at other thicknesses.", "r²SCAN+rVV10": 87.8, "r²SCAN": 94.8, "PBEsol": 11.6, "LDA": -313.6, "one-shot HSE06": 227.6, "HSE06": 222.1}], "agreement": {"margin": 3.0, "all methods": {"on_each_member's_sign": {"agree": 0, "disagree": 3}, "on_each_pair's_order": {"agree": 3, "disagree": 0}}, "r²SCAN against r²SCAN+rVV10": {"on_each_member's_sign": {"agree": 3, "disagree": 0}, "on_each_pair's_order": {"agree": 3, "disagree": 0}, "mean_difference": 7.1, "mean_absolute_difference_as_percent_of_the_mean_size": 8.2, "mean_absolute_difference_in_changes_between_members_as_percent_of_their_mean_size": 4.8}, "PBEsol against r²SCAN+rVV10": {"on_each_member's_sign": {"agree": 2, "disagree": 1}, "on_each_pair's_order": {"agree": 3, "disagree": 0}, "mean_difference": -76.2, "mean_absolute_difference_as_percent_of_the_mean_size": 87.6, "mean_absolute_difference_in_changes_between_members_as_percent_of_their_mean_size": 25.9}, "LDA against r²SCAN+rVV10": {"on_each_member's_sign": {"agree": 0, "disagree": 3}, "on_each_pair's_order": {"agree": 3, "disagree": 0}, "mean_difference": -401.0, "mean_absolute_difference_as_percent_of_the_mean_size": 461.3, "mean_absolute_difference_in_changes_between_members_as_percent_of_their_mean_size": 28.2}, "one-shot HSE06 against r²SCAN+rVV10": {"on_each_member's_sign": {"agree": 3, "disagree": 0}, "on_each_pair's_order": {"agree": 3, "disagree": 0}, "mean_difference": 140.0, "mean_absolute_difference_as_percent_of_the_mean_size": 161.4, "mean_absolute_difference_in_changes_between_members_as_percent_of_their_mean_size": 11.8}, "HSE06 against r²SCAN+rVV10": {"on_each_member's_sign": {"agree": 3, "disagree": 0}, "on_each_pair's_order": {"agree": 3, "disagree": 0}, "mean_difference": 135.0, "mean_absolute_difference_as_percent_of_the_mean_size": 155.1, "mean_absolute_difference_in_changes_between_members_as_percent_of_their_mean_size": 8.9}}}, {"quantity": "the film's gap, in eV", "methods_and_checks": ["Single points, in VASP unless another code is named, on r²SCAN+rVV10 structures that the learned potential PET-MAD searched, at 0 K with static nuclei. One-shot HSE06 is HSE06's energy and levels on r²SCAN+rVV10's orbitals, without self-consistency. The crystals' ionisation energies in HSE06, one-shot or self-consistent, against 9 from photoemission on oxides and GaN: 7% off on average (our mark is 10%), and 3 are too large in size; the changes between them are 71% off (mark 50%), and 24 of 27 go the right way. This missed our marks. A search with twice the effort, from another seed, found a lower form, by over 0.02 J/m², in 3 of 34 films with an ending or moved ions that keep their phase. The largest gain was 0.09 J/m², or 8% of their mean surface energy. The records give the forms so found, but a film with no such start may have missed as much. With hydrogen on the faces, the levels depend on which of several nearly tied arrangements is lowest. In 33 of our first 94 watered films with several forms, those within 0.1 eV of each other differed by over 0.5 eV in the vacuum's step, and by up to 1.9 eV, or 30% of an ionisation energy. One-shot gaps are wider than self-consistent ones by 10% in TiO2, 32% in CeO2, and within 5% of them in our other compounds that had both."], "members": [{"member": "HfO2", "note": "A film that we count as having left this phase is 0.20 J/m² lower in r²SCAN+rVV10. Any faces with which it leaves its phase are passed over, so its faces needn't be those that it has at other thicknesses.", "r²SCAN+rVV10": 4.4, "one-shot HSE06": 5.31, "HSE06": 5.16}, {"member": "ZrO2", "note": "A film that we count as having left this phase is 0.18 J/m² lower in r²SCAN+rVV10. Any faces with which it leaves its phase are passed over, so its faces needn't be those that it has at other thicknesses.", "r²SCAN+rVV10": 4.27, "one-shot HSE06": 5.42, "HSE06": 5.22}, {"member": "Hf0.5Zr0.5O2", "note": "A film that we count as having left this phase is 0.19 J/m² lower in r²SCAN+rVV10. Any faces with which it leaves its phase are passed over, so its faces needn't be those that it has at other thicknesses.", "r²SCAN+rVV10": 4.31, "one-shot HSE06": 5.4, "HSE06": 5.19}], "agreement": {"margin": 0.05, "all methods": {"on_each_member's_sign": {"agree": 3, "disagree": 0}, "on_each_pair's_order": {"agree": 0, "disagree": 2, "too_close_to_tell": 1}}, "one-shot HSE06 against r²SCAN+rVV10": {"on_each_member's_sign": {"agree": 3, "disagree": 0}, "on_each_pair's_order": {"agree": 0, "disagree": 2, "too_close_to_tell": 1}, "mean_difference": 1.05, "mean_absolute_difference_as_percent_of_the_mean_size": 24.3, "mean_absolute_difference_in_changes_between_members_as_percent_of_their_mean_size": 184.6}, "HSE06 against r²SCAN+rVV10": {"on_each_member's_sign": {"agree": 3, "disagree": 0}, "on_each_pair's_order": {"agree": 0, "disagree": 1, "too_close_to_tell": 2}, "mean_difference": 0.863, "mean_absolute_difference_as_percent_of_the_mean_size": 20.0, "mean_absolute_difference_in_changes_between_members_as_percent_of_their_mean_size": 146.2}}}, {"quantity": "the crystal's ionisation energy through the film's faces, as their mean, in eV", "methods_and_checks": ["Single points, in VASP unless another code is named, on r²SCAN+rVV10 structures that the learned potential PET-MAD searched, at 0 K with static nuclei. One-shot HSE06 is HSE06's energy and levels on r²SCAN+rVV10's orbitals, without self-consistency. The crystals' ionisation energies in HSE06, one-shot or self-consistent, against 9 from photoemission on oxides and GaN: 7% off on average (our mark is 10%), and 3 are too large in size; the changes between them are 71% off (mark 50%), and 24 of 27 go the right way. This missed our marks. A search with twice the effort, from another seed, found a lower form, by over 0.02 J/m², in 3 of 34 films with an ending or moved ions that keep their phase. The largest gain was 0.09 J/m², or 8% of their mean surface energy. The records give the forms so found, but a film with no such start may have missed as much. With hydrogen on the faces, the levels depend on which of several nearly tied arrangements is lowest. In 33 of our first 94 watered films with several forms, those within 0.1 eV of each other differed by over 0.5 eV in the vacuum's step, and by up to 1.9 eV, or 30% of an ionisation energy. One-shot gaps are wider than self-consistent ones by 10% in TiO2, 32% in CeO2, and within 5% of them in our other compounds that had both."], "members": [{"member": "HfO2", "note": "A film that we count as having left this phase is 0.20 J/m² lower in r²SCAN+rVV10. Any faces with which it leaves its phase are passed over, so its faces needn't be those that it has at other thicknesses.", "r²SCAN+rVV10": 5.69, "one-shot HSE06": 6.4, "HSE06": 6.38}, {"member": "ZrO2", "note": "A film that we count as having left this phase is 0.18 J/m² lower in r²SCAN+rVV10. Any faces with which it leaves its phase are passed over, so its faces needn't be those that it has at other thicknesses.", "r²SCAN+rVV10": 5.82, "one-shot HSE06": 6.54, "HSE06": 6.52}, {"member": "Hf0.5Zr0.5O2", "note": "A film that we count as having left this phase is 0.19 J/m² lower in r²SCAN+rVV10. Any faces with which it leaves its phase are passed over, so its faces needn't be those that it has at other thicknesses.", "r²SCAN+rVV10": 5.77, "one-shot HSE06": 6.48, "HSE06": 6.46}], "agreement": {"margin": 0.05, "all methods": {"on_each_member's_sign": {"agree": 3, "disagree": 0}, "on_each_pair's_order": {"agree": 2, "disagree": 0, "too_close_to_tell": 1}}, "one-shot HSE06 against r²SCAN+rVV10": {"on_each_member's_sign": {"agree": 3, "disagree": 0}, "on_each_pair's_order": {"agree": 2, "disagree": 0, "too_close_to_tell": 1}, "mean_difference": 0.713, "mean_absolute_difference_as_percent_of_the_mean_size": 12.4, "mean_absolute_difference_in_changes_between_members_as_percent_of_their_mean_size": 7.7}, "HSE06 against r²SCAN+rVV10": {"on_each_member's_sign": {"agree": 3, "disagree": 0}, "on_each_pair's_order": {"agree": 2, "disagree": 0, "too_close_to_tell": 1}, "mean_difference": 0.693, "mean_absolute_difference_as_percent_of_the_mean_size": 12.0, "mean_absolute_difference_in_changes_between_members_as_percent_of_their_mean_size": 7.7}}}, {"quantity": "the energy of the change from the bare film, against free H2O at 0 K, in eV for each (H2O taken up)", "methods_and_checks": ["Single points, in VASP unless another code is named, on r²SCAN+rVV10 structures that the learned potential PET-MAD searched, at 0 K with static nuclei. One-shot HSE06 is HSE06's energy and levels on r²SCAN+rVV10's orbitals, without self-consistency. r²SCAN+rVV10's adsorption energies of water, with no vibrations, against 10 heats measured on oxides' powders: 39% off on average (our mark is 25%), and 10 are too large in size; the changes between them are 59% off (mark 50%), and 26 of 33 go the right way. This missed our marks. r²SCAN+rVV10's adsorption energies of water and ammonia, with no vibrations, against 6 from thermal desorption off single faces of TiO2 and MgO: 24% off on average (our mark is 25%), and 5 are too large in size; the changes between them are 40% off (mark 50%), and 6 of 6 go the right way. This met our marks. r²SCAN+rVV10's surface energies with water, against 7 measured on powders: 62% off on average (our mark is 25%), and 0 are too large in size; the changes between them are 92% off (mark 50%), and 13 of 17 go the right way. This missed our marks. A search with twice the effort, from another seed, found a lower form, by over 0.02 J/m², in 3 of 34 films with an ending or moved ions that keep their phase. The largest gain was 0.09 J/m², or 8% of their mean surface energy. The records give the forms so found, but a film with no such start may have missed as much."], "members": [{"member": "HfO2", "note": "A film that we count as having left this phase is 0.20 J/m² lower in r²SCAN+rVV10. Any faces with which it leaves its phase are passed over, so its faces needn't be those that it has at other thicknesses.", "r²SCAN+rVV10": -1.3, "r²SCAN": -1.111, "PBEsol": -1.15, "LDA": -1.68, "one-shot HSE06": -0.865, "HSE06": -0.866}, {"member": "ZrO2", "note": "A film that we count as having left this phase is 0.18 J/m² lower in r²SCAN+rVV10. Any faces with which it leaves its phase are passed over, so its faces needn't be those that it has at other thicknesses.", "r²SCAN+rVV10": -1.242, "r²SCAN": -1.061, "PBEsol": -1.102, "LDA": -1.633, "one-shot HSE06": -0.838, "HSE06": -0.846}, {"member": "Hf0.5Zr0.5O2", "note": "A film that we count as having left this phase is 0.19 J/m² lower in r²SCAN+rVV10. Any faces with which it leaves its phase are passed over, so its faces needn't be those that it has at other thicknesses.", "r²SCAN+rVV10": -1.259, "r²SCAN": -1.073, "PBEsol": -1.119, "LDA": -1.652, "one-shot HSE06": -0.841, "HSE06": -0.847}], "agreement": {"margin": 0.03, "all methods": {"on_each_member's_sign": {"agree": 3, "disagree": 0}, "on_each_pair's_order": {"agree": 0, "disagree": 0, "too_close_to_tell": 3}}, "r²SCAN against r²SCAN+rVV10": {"on_each_member's_sign": {"agree": 3, "disagree": 0}, "on_each_pair's_order": {"agree": 2, "disagree": 0, "too_close_to_tell": 1}, "mean_difference": 0.185, "mean_absolute_difference_as_percent_of_the_mean_size": 14.6, "mean_absolute_difference_in_changes_between_members_as_percent_of_their_mean_size": 13.8}, "PBEsol against r²SCAN+rVV10": {"on_each_member's_sign": {"agree": 3, "disagree": 0}, "on_each_pair's_order": {"agree": 2, "disagree": 0, "too_close_to_tell": 1}, "mean_difference": 0.143, "mean_absolute_difference_as_percent_of_the_mean_size": 11.3, "mean_absolute_difference_in_changes_between_members_as_percent_of_their_mean_size": 17.2}, "LDA against r²SCAN+rVV10": {"on_each_member's_sign": {"agree": 3, "disagree": 0}, "on_each_pair's_order": {"agree": 1, "disagree": 0, "too_close_to_tell": 2}, "mean_difference": -0.388, "mean_absolute_difference_as_percent_of_the_mean_size": 30.6, "mean_absolute_difference_in_changes_between_members_as_percent_of_their_mean_size": 22.4}, "one-shot HSE06 against r²SCAN+rVV10": {"on_each_member's_sign": {"agree": 3, "disagree": 0}, "on_each_pair's_order": {"agree": 0, "disagree": 0, "too_close_to_tell": 3}, "mean_difference": 0.419, "mean_absolute_difference_as_percent_of_the_mean_size": 33.1, "mean_absolute_difference_in_changes_between_members_as_percent_of_their_mean_size": 53.4}, "HSE06 against r²SCAN+rVV10": {"on_each_member's_sign": {"agree": 3, "disagree": 0}, "on_each_pair's_order": {"agree": 0, "disagree": 0, "too_close_to_tell": 3}, "mean_difference": 0.414, "mean_absolute_difference_as_percent_of_the_mean_size": 32.7, "mean_absolute_difference_in_changes_between_members_as_percent_of_their_mean_size": 65.5}}}, {"quantity": "the mean surface stress, in N/m", "methods_and_checks": ["Single points, in VASP unless another code is named, on r²SCAN+rVV10 structures that the learned potential PET-MAD searched, at 0 K with static nuclei. One-shot HSE06 is HSE06's energy and levels on r²SCAN+rVV10's orbitals, without self-consistency. It hasn't been checked against measurements. A search with twice the effort, from another seed, found a lower form, by over 0.02 J/m², in 3 of 34 films with an ending or moved ions that keep their phase. The largest gain was 0.09 J/m², or 8% of their mean surface energy. The records give the forms so found, but a film with no such start may have missed as much."], "members": [{"member": "HfO2", "note": "A film that we count as having left this phase is 0.20 J/m² lower in r²SCAN+rVV10. Any faces with which it leaves its phase are passed over, so its faces needn't be those that it has at other thicknesses.", "r²SCAN+rVV10": -1.49}, {"member": "ZrO2", "note": "A film that we count as having left this phase is 0.18 J/m² lower in r²SCAN+rVV10. Any faces with which it leaves its phase are passed over, so its faces needn't be those that it has at other thicknesses.", "r²SCAN+rVV10": -1.39}, {"member": "Hf0.5Zr0.5O2", "note": "A film that we count as having left this phase is 0.19 J/m² lower in r²SCAN+rVV10. Any faces with which it leaves its phase are passed over, so its faces needn't be those that it has at other thicknesses.", "r²SCAN+rVV10": -1.46}]}]}